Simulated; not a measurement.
{"formula": "Pb2(HF2)(PF6)F2", "space_group": "P-1", "property": "surface energy and band edges", "of": {"face": "(1 0 1)", "termination": "Pb, with F at 0.32 Å beneath it as cut"}, "method": {"name": "r²SCAN+rVV10 on a slab, with HSE06 for the band edges that are marked so", "program": "dft", "known_error": "In our tests on ten faces, ionisation energies were on average 0.4 eV off in HSE06 and 0.8 in r²SCAN, and up to 1.1 and 1.7 too low (MgO), and seven faces' affinities 0.3 and 0.4 eV off on average, and up to 0.9 and 1.2; the surface energy is untested."}, "notes": ["The band edges are the crystal's own, and leave out the face's states in the gap.", "Layers, chains or molecules can stay where the learned potential left them, with forces under the limit, so the outer atoms' moves are unsure.", "The cut breaks 4.8 Pb–F (2.45 Å) bonds per nm², besides 4.8 Pb–F (2.97 Å) contacts, for the two new faces together.", "The slab is bare and stoichiometric. A learned potential (PET-OMat) chose its cut and starting positions, from which r²SCAN+rVV10 relaxed it, with its middle held. A reconstruction may have been missed.", "The remaining notes are on the crystal's structure and ground state.", "Without spin–orbit coupling, the gap in r²SCAN+rVV10 of a halide of Tl or Pb is typically about 10% too narrow.", "With spin–orbit coupling a gap in r²SCAN+rVV10 is usually too narrow, so it needn't be nearer the real one than the gap without."], "caution": "Some of these results are doubtful; see the notes after them.", "values": {"surface_energy_J_per_m2": 0.38, "ionisation_energy_eV": 7.56, "electron_affinity_eV": 1.51, "ionisation_energy_hse06_eV": 8.1, "electron_affinity_hse06_eV": 1.13, "gap_at_face_eV": 5.9, "empty_surface_states_below_conduction_bottom_eV": 0.15, "tensile_surface_stress_averaged_over_directions_N_per_m": -0.1, "outer_atoms_move_out_from_slab_middle_A": {"Pb": -0.25}}, "structure": {"cell": {"a": 4.527, "b": 4.704, "c": 8.717, "alpha": 86.41, "beta": 76.56, "gamma": 81.91}, "sites": [["Pb", "2i", 0.3289, 0.5304, 0.3093], ["P", "1a", 0, 0, 0], ["H", "1f", 0.5, 0, 0.5], ["F", "2i", 0.073, 0.1007, 0.1599], ["F", "2i", 0.1565, 0.2634, 0.9011], ["F", "2i", 0.2126, 0.5209, 0.5842], ["F", "2i", 0.3253, 0.797, 0.963], ["F", "2i", 0.392, 0.0253, 0.3936]], "relaxed_in": "r²SCAN+rVV10", "starting_structure": "a calculated one from the Materials Project", "slab": {"atoms": 70, "thickness_A": 21.5, "surface_cell": {"a": 4.7, "b": 8.84, "gamma": 90.6}}}, "ground_state": {"method": "r²SCAN+rVV10", "program": "dft", "energy_above_hull_meV_per_atom": 0, "magnetic_order": "none"}, "notes_on_the_results": {"notes": ["The gap is wider than any in our tests, so the band edges may be off by more than in those.", "The values leave out spin–orbit coupling, which takes the crystal's gap from 6.05 to 5.39 eV, and can move both band edges."]}, "run_times": {"this_property": ["The learned potential PET-OMat, first guess at the structure, which DFT may not use (14 atoms): 14 s on 4 vCPUs (AMD EPYC).", "The learned potential PET-OMat, screening and relaxations of candidate slabs, 3 runs (at most 128 atoms): from 1.7 min (1 face) to 13 min (13 faces) on 16 vCPUs, summing to 17 min.", "r²SCAN+rVV10 relaxation in a fixed cell, 6 runs (cell with vacuum): from 37 s (42 atoms, 8 k-points, 9 steps) to 51 s (70 atoms, 8 k-points, 8 steps) on 16 vCPUs (AMD EPYC), summing to 4.3 min.", "r²SCAN+rVV10 single point, 11 runs: from 6 s (14 atoms, 90 k-points) to 41 s (84 atoms, 12 k-points, cell with vacuum) on 16 vCPUs (AMD EPYC), summing to 3.2 min.", "r²SCAN+rVV10 single point (14 atoms, 70 k-points): 11 s on 4 vCPUs (AMD EPYC).", "r²SCAN+rVV10 single point with band energies, 3 runs (cell with vacuum): from 36 s (70 atoms, 15 k-points, bands at 29 k-points) to 55 s (84 atoms, 12 k-points, bands at 20 k-points) on 16 vCPUs (AMD EPYC), summing to 2.3 min.", "r²SCAN+rVV10 single point with band energies, 2 runs (14 atoms, bands at 1 k-point): 11 s (32 k-points) and 12 s (50 k-points) on 4 vCPUs (AMD EPYC).", "HSE06 single point with band energies (14 atoms, 32 k-points, bands at 4 k-points): 11 s on 16 vCPUs (AMD EPYC).", "HSE06 single point, 3 runs (cell with vacuum): from 44 s (42 atoms, 6 k-points) to 54 s (56 atoms, 4 k-points) on 16 vCPUs (AMD EPYC), summing to 2.5 min.", "Together these used 7.9 vCPU-hours.", "These runs were for 3 cuts of its faces together."]}}